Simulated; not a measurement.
{"formula": "GaAl7N8", "space_group": "Cm", "property": "a dopant's or impurity's charge states, levels and formation energy", "of": {"defect": "Mn on Ga's site"}, "series": ["Guests on Ga's site in GaAl7N8 (Cm)", "Mn on Ga's site in different crystals"], "results": {"r²SCAN": {"method": {"name": "r²SCAN supercell at one k-point, searched from several starting structures in PBEsol, corrected for its size, and set against HSE06's band edges, with the energies of the states that are stable or nearly so from a larger supercell of 128 atoms", "program": "VASP 6.6.1 for the supercells and the alignment of the band edges, and our DFT code for the host's permittivities, gap in HSE06 and competing phases, with our own scripts for the search, the relaxations and the size correction", "known_error": "As it's run here, against 45 measured levels of 3d metals on a site (19 in Si or Ge), this method was 0.21 eV off on average, or 17% of the gap (101% at worst), and mostly too high, where guessing mid-gap is 24% off. Any that it didn't find in the gap (8) count as at its edge. That missed our pass mark, since it often mistook the change from one guest to another. As it's run here, 30 levels of 3d metals were 0.19 eV from measured ones on average, or 22% of their mean depth, and mostly too high. Any that it didn't find in the gap (1) count as at its edge. The tests of the method as it's run here weren't blind: the calculation, and our rules for which values count, were refined after results on those cases had been seen, though nothing was fitted to them. With earlier builds and no larger supercell, a blind test passed our mark on 28 levels of Ti to Cu, nearly all in tetrahedral semiconductors, whose depths were 0.18 eV from measured ones on average (21% of the mean depth), though both in gaps of over 3.5 eV were 0.8 eV too high. Formation energies were checked only for 8 interstitial 3d metals in Si, and were 0.43 eV (16%) from measured ones on average, and mostly too low.", "formation_energies": "They are VASP's, all lowered by 0.02 eV, which is our DFT code's difference from it on single points at a charge of 0, each with its own elements. That is because VASP's PAW files here are lighter."}, "values": {"host_band_gap_in_HSE06_eV": 5.23, "stable_charges": [2, 1, 0, -1], "transition_levels": [{"charges": "+2/+1", "above_valence_band_eV": 1.15, "below_conduction_band_eV": 4.08}, {"charges": "+1/0", "above_valence_band_eV": 1.75, "below_conduction_band_eV": 3.48}, {"charges": "0/-1", "above_valence_band_eV": 2.63, "below_conduction_band_eV": 2.6}], "formation_energy_with_fermi_level_at_valence_band_top_eV": {"+2": -1.46, "+1": -0.31, "0": 1.44, "-1": 4.07, "-2": 10.11}, "formation_energy_with_fermi_level_in_mid_gap_eV": 1.44, "growth_for_these_energies": {"favours_the_defect": "most", "chemical_potentials_from_elements_at_0_K_eV": {"Mn": -0.43, "Ga": -0.27}, "in_equilibrium_with": ["N₂ gas at 1000 K and 1 bar", "solid GaN from the Materials Project", "solid Mn₃N₂ from the Materials Project"]}, "unpaired_electrons": {"+2": 2, "+1": 3, "0": 4, "-1": 5}, "capture_of_a_carrier": {"charge_before": -1, "captures": "hole", "zero_phonon_line_eV": 2.63, "relaxation_energy_eV": 0.7, "mean_phonon_energy_meV": 75, "huang_rhys_factor": 9.4, "classical_barrier_to_nonradiative_capture_eV": 1.33, "emission_peak_if_radiative_eV": 1.93, "emission_width_at_300_K_eV": 0.57}}, "bader_charges": {"method": "Bader's partition of r²SCAN's density in our DFT code, on VASP's structures and spins, in units of e. They are usually much smaller than formal charges.", "by_the_cell's_charge": {"+2": {"guest": 1.69, "atom_that_it_replaces": 1.65, "nearest_neighbours": [{"element": "N", "count": 4, "mean_charge": -1.94, "in_the_perfect_crystal": -2.29}]}, "+1": {"guest": 1.63, "atom_that_it_replaces": 1.65, "nearest_neighbours": [{"element": "N", "count": 4, "mean_charge": -2.11, "in_the_perfect_crystal": -2.29}]}, "0": {"guest": 1.5, "atom_that_it_replaces": 1.65, "nearest_neighbours": [{"element": "N", "count": 4, "mean_charge": -2.26, "in_the_perfect_crystal": -2.29}]}, "−1": {"guest": 1.28, "atom_that_it_replaces": 1.65, "nearest_neighbours": [{"element": "N", "count": 4, "mean_charge": -2.38, "in_the_perfect_crystal": -2.29}]}}}, "second_code": {"method": "Our DFT code repeated the stable states in r²SCAN as single points on VASP's structures and spins, with its own PAW files and its own energies of the elements. It then searched each for a lower electronic state, with the spin free and the atoms held. The structures, the band edges, any change in a larger supercell and any hydrogen-like estimate are taken from the first calculation, so those aren't checked.", "levels_above_valence_band": {"(+2/+1)": {"VASP_eV": 1.15, "dft_eV": 1.19, "difference_as_percent_of_the_gap": 0.9}, "(+1/0)": {"VASP_eV": 1.75, "dft_eV": 1.77, "difference_as_percent_of_the_gap": 0.5}, "(0/−1)": {"VASP_eV": 2.63, "dft_eV": 2.66, "difference_as_percent_of_the_gap": 0.6}}, "formation_energy_from_the_elements_in_mid_gap": {"VASP_eV": 1.3, "dft_eV": 1.27, "difference_as_percent": -1.8}, "search_by_charge": {"+2": "It found no state more than 0.05 eV lower.", "+1": "It found no state more than 0.05 eV lower.", "0": "It found no state more than 0.05 eV lower.", "−1": "It found no state more than 0.05 eV lower."}}}, "HSE06": {"method": {"name": "HSE06 supercell at one k-point, with the atoms relaxed from where r²SCAN left them after a search in PBEsol, and also from where the other hybrid did, and corrected for its size, with r²SCAN's changes of energy in a larger supercell of 128 atoms", "program": "Our DFT code, after the semilocal runs in VASP 6.6.1, with our own scripts for the search, the relaxations and the size correction", "known_error": "As it's run here, against 45 measured levels of 3d metals on a site (19 in Si or Ge), this method was 0.18 eV off on average, or 16% of the gap (101% at worst), where guessing mid-gap is 24% off. Any that it didn't find in the gap (7) count as at its edge. That missed our pass mark, since it often mistook the change from one guest to another. As it's run here, 30 levels of 3d metals were 0.18 eV from measured ones on average, or 21% of their mean depth. Any that it didn't find in the gap (5) count as at its edge. The tests of the method as it's run here weren't blind: the calculation, and our rules for which values count, were refined after results on those cases had been seen, though nothing was fitted to them."}, "values": {"host_band_gap_eV": 5.23, "stable_charges": [2, 1, 0, -1], "transition_levels": [{"charges": "+2/+1", "above_valence_band_eV": 0.68, "below_conduction_band_eV": 4.55}, {"charges": "+1/0", "above_valence_band_eV": 1.24, "below_conduction_band_eV": 3.99}, {"charges": "0/-1", "above_valence_band_eV": 2.23, "below_conduction_band_eV": 3.0}], "capture_of_a_carrier": {"charge_before": 0, "captures": "electron", "zero_phonon_line_eV": 3.0, "relaxation_energy_eV": 0.82, "mean_phonon_energy_meV": 87, "huang_rhys_factor": 9.5, "classical_barrier_to_nonradiative_capture_eV": 1.44, "emission_peak_if_radiative_eV": 2.17, "emission_width_at_300_K_eV": 0.65}}}, "DD-RSH-CAM": {"method": {"name": "DD-RSH-CAM supercell at one k-point, with the atoms relaxed from where r²SCAN left them after a search in PBEsol, and corrected for its size, with r²SCAN's changes of energy in a larger supercell of 128 atoms", "program": "Our DFT code, after the semilocal runs in VASP 6.6.1, with our own scripts for the search, the relaxations and the size correction", "known_error": "As it's run here, against 42 measured levels of 3d metals on a site (19 in Si or Ge), this method was 0.23 eV off on average, or 19% of the gap (89% at worst), where guessing mid-gap is 24% off. Any that it didn't find in the gap (7) count as at its edge. That missed our pass mark, since it often mistook the change from one guest to another. It gave no value for 3 more. As it's run here, 27 levels of 3d metals were 0.44 eV from measured ones on average, or 51% of their mean depth. We count that as a miss. Any that it didn't find in the gap (7) count as at its edge. It gave no value for 3 more, which may be the harder ones. The tests of the method as it's run here weren't blind: the calculation, and our rules for which values count, were refined after results on those cases had been seen, though nothing was fitted to them."}, "values": {"host_band_gap_eV": 5.99, "stable_charges": [2, 1, 0, -1], "further_charges_may_be_stable": true, "transition_levels": [{"charges": "+2/+1", "above_valence_band_eV": 0.56, "below_conduction_band_eV": 5.42}, {"charges": "+1/0", "above_valence_band_eV": 1.22, "below_conduction_band_eV": 4.77}, {"charges": "0/-1", "above_valence_band_eV": 2.32, "below_conduction_band_eV": 3.67}], "capture_of_a_carrier": {"charge_before": 0, "captures": "electron", "zero_phonon_line_eV": 3.67, "relaxation_energy_eV": 0.88, "mean_phonon_energy_meV": 88, "huang_rhys_factor": 10.1, "classical_barrier_to_nonradiative_capture_eV": 2.19, "emission_peak_if_radiative_eV": 2.78, "emission_width_at_300_K_eV": 0.68}}}}, "formation_energy_from_the_elements_in_mid_gap": {"about": "The guest comes from its element at 0 K, and any atom that it replaces returns to its own, so no compound limits their chemical potentials. The Fermi level is in the middle of HSE06's gap, and each method has its own lowest charge there. The elements have r²SCAN's structures and magnetic orders in each method, but for weak moments and moves worth under 0.05 eV, and any change that r²SCAN found in a larger supercell is added in each. Unless it's noted otherwise, the r²SCAN and rev-vdW-DF2 values are VASP's, shifted by our DFT code's difference from it on single points in r²SCAN. The HSE06 value comes from the same code and supercells as its levels, with no dispersion forces. The rev-vdW-DF2 value comes from single points in VASP on r²SCAN's structures and spins, at each charge within 0.5 eV of the lowest in r²SCAN. HSE06's and rev-vdW-DF2's formation energies haven't been checked against measurements. The charge in mid-gap is 0 in r²SCAN, −1 in HSE06, 0 in rev-vdW-DF2. HSE06's value rests on elemental Mn, and a hybrid is poorly suited to a magnetic metal.", "r²SCAN": {"program": "VASP, shifted towards our DFT code", "charge": 0, "energy_eV": 1.27}, "HSE06": {"program": "our DFT code", "charge": -1, "energy_eV": 0.71, "by_charge_with_fermi_level_at_valence_band_top_eV": {"+2": -0.82, "+1": -0.14, "0": 1.09, "−1": 3.33}}, "rev-vdW-DF2": {"program": "VASP, shifted towards our DFT code", "charge": 0, "energy_eV": 1.65}, "agreement": {"on_the_sign": "they agree", "spread_eV": 0.94, "spread_as_percent_of_the_mean_size": 78}}, "explaining_quantities": {"about": "These are for the first supercell, and the charges that came out stable, except those whose energy is only an estimate. Each functional relaxes from the last one's structure, and stops once it's predicted to gain under 8 meV more (16 in r²SCAN, after its first step), so distances may be a few hundredths of an Å off its own minimum, or still the last one's. One k-point can split bonds that should be equal, by as much as 6% for a soft centre in a narrow gap, and so a splitting of that size doesn't show a real distortion. A guest's move off its site may be false too. Orbitals are Kohn–Sham ones at the supercell's one k-point, which misses the band edges, and count from that functional's own valence-band top with no correction for the cell's charge, so they aren't transition levels. The nearest atoms needn't all be bonded.", "host_band_edges_on_r²SCAN's_structure_with_the_mean_potentials_aligned": {"r²SCAN": {"valence_band_top_eV": 0.0, "conduction_band_bottom_eV": 4.48}, "HSE06": {"valence_band_top_eV": -0.63, "conduction_band_bottom_eV": 4.59}}, "host_static_permittivity_in_r²SCAN_principal_values": [8.0, 8.0, 9.3], "r²SCAN": {"moments_and_shares": "within VASP's atomic spheres", "nearest_atoms_of_the_replaced_atom_Å": {"N": [1.94, 1.94, 1.94, 1.95]}, "by_charge": {"+2": {"nearest_atoms_Å": {"N": [1.81, 1.81, 1.81, 1.82]}, "guest_off_its_site_Å": 0.02, "largest_move_of_a_host_atom_Å": 0.15, "the_cell's_moment_μB": 2, "moment_on_the_guest_μB": 1.97, "highest_filled_orbital": {"eV": -0.28, "percent_on_the_guest": 6}, "lowest_empty_orbital": {"eV": 1.45, "percent_on_the_guest": 61}}, "+1": {"nearest_atoms_Å": {"N": [1.88, 1.88, 1.89, 1.92]}, "guest_off_its_site_Å": 0.05, "largest_move_of_a_host_atom_Å": 0.12, "the_cell's_moment_μB": 3, "moment_on_the_guest_μB": 2.82, "highest_filled_orbital": {"eV": 0.92, "percent_on_the_guest": 55}, "lowest_empty_orbital": {"eV": 1.6, "percent_on_the_guest": 61}}, "0": {"nearest_atoms_Å": {"N": [1.92, 1.98, 1.99, 1.99]}, "guest_off_its_site_Å": 0.01, "largest_move_of_a_host_atom_Å": 0.06, "the_cell's_moment_μB": 4, "moment_on_the_guest_μB": 3.57, "highest_filled_orbital": {"eV": 1.32, "percent_on_the_guest": 57}, "lowest_empty_orbital": {"eV": 1.85, "percent_on_the_guest": 64}}, "-1": {"nearest_atoms_Å": {"N": [2.06, 2.06, 2.06, 2.07]}, "guest_off_its_site_Å": 0.02, "largest_move_of_a_host_atom_Å": 0.13, "the_cell's_moment_μB": 5, "moment_on_the_guest_μB": 4.26, "highest_filled_orbital": {"eV": 1.82, "percent_on_the_guest": 66}, "lowest_empty_orbital": {"eV": 5.24, "percent_on_the_guest": 78}}}}, "HSE06": {"moments_and_shares": "Hirshfeld's and Voronoi's, in our DFT code", "nearest_atoms_of_the_replaced_atom_Å": {"N": [1.93, 1.93, 1.94, 1.95]}, "by_charge": {"+2": {"nearest_atoms_Å": {"N": [1.79, 1.79, 1.79, 1.81]}, "guest_off_its_site_Å": 0.02, "largest_move_of_a_host_atom_Å": 0.17, "the_cell's_moment_μB": 2, "moment_on_the_guest_μB": 2.06, "highest_filled_orbital": {"eV": -0.3, "percent_on_the_guest": 1}, "lowest_empty_orbital": {"eV": 2.37, "percent_on_the_guest": 45}}, "+1": {"nearest_atoms_Å": {"N": [1.87, 1.87, 1.87, 1.91]}, "guest_off_its_site_Å": 0.04, "largest_move_of_a_host_atom_Å": 0.12, "the_cell's_moment_μB": 3, "moment_on_the_guest_μB": 2.9, "highest_filled_orbital": {"eV": 0.47, "percent_on_the_guest": 30}, "lowest_empty_orbital": {"eV": 2.43, "percent_on_the_guest": 45}}, "0": {"nearest_atoms_Å": {"N": [1.91, 1.97, 1.98, 1.99]}, "guest_off_its_site_Å": 0.02, "largest_move_of_a_host_atom_Å": 0.06, "the_cell's_moment_μB": 4, "moment_on_the_guest_μB": 3.6, "highest_filled_orbital": {"eV": 0.85, "percent_on_the_guest": 31}, "lowest_empty_orbital": {"eV": 2.81, "percent_on_the_guest": 51}}, "-1": {"nearest_atoms_Å": {"N": [2.05, 2.05, 2.06, 2.07]}, "guest_off_its_site_Å": 0.0, "largest_move_of_a_host_atom_Å": 0.12, "the_cell's_moment_μB": 5, "moment_on_the_guest_μB": 4.34, "highest_filled_orbital": {"eV": 1.36, "percent_on_the_guest": 41}, "lowest_empty_orbital": {"eV": 6.28, "percent_on_the_guest": 18}}}}, "DD-RSH-CAM": {"moments_and_shares": "Hirshfeld's and Voronoi's, in our DFT code", "nearest_atoms_of_the_replaced_atom_Å": {"N": [1.93, 1.93, 1.94, 1.95]}, "by_charge": {"+3": {"is_settled": false, "nearest_atoms_Å": {"N": [1.88, 1.88, 1.88, 1.9]}, "guest_off_its_site_Å": 0.04, "largest_move_of_a_host_atom_Å": 0.18, "the_cell's_moment_μB": 1, "moment_on_the_guest_μB": 3.36, "highest_filled_orbital": {"eV": -0.28, "percent_on_the_guest": 0}, "lowest_empty_orbital": {"eV": 2.03, "percent_on_the_guest": 0}}, "+2": {"nearest_atoms_Å": {"N": [1.86, 1.86, 1.86, 1.88]}, "guest_off_its_site_Å": 0.02, "largest_move_of_a_host_atom_Å": 0.1, "the_cell's_moment_μB": 2, "moment_on_the_guest_μB": 3.27, "highest_filled_orbital": {"eV": -0.33, "percent_on_the_guest": 0}, "lowest_empty_orbital": {"eV": 2.53, "percent_on_the_guest": 28}}, "+1": {"nearest_atoms_Å": {"N": [1.91, 1.91, 1.93, 1.95]}, "largest_move_of_a_host_atom_Å": 0.07, "the_cell's_moment_μB": 3, "moment_on_the_guest_μB": 3.58, "highest_filled_orbital": {"eV": 0.1, "percent_on_the_guest": 15}, "lowest_empty_orbital": {"eV": 2.85, "percent_on_the_guest": 33}}, "0": {"nearest_atoms_Å": {"N": [1.92, 1.99, 2.0, 2.0]}, "guest_off_its_site_Å": 0.01, "largest_move_of_a_host_atom_Å": 0.07, "the_cell's_moment_μB": 4, "moment_on_the_guest_μB": 3.83, "highest_filled_orbital": {"eV": 0.45, "percent_on_the_guest": 16}, "lowest_empty_orbital": {"eV": 3.66, "percent_on_the_guest": 48}}, "-1": {"nearest_atoms_Å": {"N": [2.07, 2.07, 2.08, 2.09]}, "guest_off_its_site_Å": 0.0, "largest_move_of_a_host_atom_Å": 0.14, "the_cell's_moment_μB": 5, "moment_on_the_guest_μB": 4.5, "highest_filled_orbital": {"eV": 0.93, "percent_on_the_guest": 25}, "lowest_empty_orbital": {"eV": 7.13, "percent_on_the_guest": 2}}}}}, "structure": {"host": {"relaxed_in": "r²SCAN", "relaxed_by": "our DFT code", "cell": {"a": 10.019, "b": 6.231, "c": 7.364, "beta": 132.87}, "sites": [["Ga", "2a", 0, 0, 0], ["Al", "2a", 0.0854, 0, 0.6667], ["Al", "2a", 0.5012, 0, 0.0005], ["Al", "2a", 0.5827, 0, 0.666], ["Al", "4b", 0.2511, 0.2502, 0.5008], ["Al", "4b", 0.3348, 0.2494, 0.1681], ["N", "2a", 0.3109, 0, 0.0007], ["N", "2a", 0.3929, 0, 0.6667], ["N", "2a", 0.8052, 0, 1], ["N", "2a", 0.8928, 0, 0.6602], ["N", "4b", 0.0613, 0.2506, 0.5008], ["N", "4b", 0.1471, 0.2548, 0.1709]], "starting_structure": "an ordered model of a disordered alloy, made by putting other elements into a structure from the Materials Project or the Crystallography Open Database and relaxing it with the learned potential PET-OMat"}, "defect_in_r²SCAN": {"supercell_vectors_Å": [[-5.009, -6.231, -5.396], [5.009, -6.231, 5.396], [-5.01, -6.231, 5.398]], "the_16_nearest_atoms_from_the_guest_by_charge_Å": {"+2": [["N", 0.57, 0.0, -1.72], ["N", 0.56, 1.49, 0.86], ["N", 0.56, -1.49, 0.86], ["N", -1.82, 0.0, 0.0], ["Al", 2.55, -1.54, 0.9], ["Al", 2.55, 1.54, 0.9], ["Al", -2.5, 1.61, 0.93], ["Al", -2.5, -1.61, 0.93], ["N", 3.12, 0.0, 0.0], ["Al", 2.56, 0.0, -1.78], ["Al", -2.51, 0.0, -1.85], ["Al", -0.04, -1.61, -2.7], ["Al", -0.04, 1.61, -2.7], ["Al", -0.03, 1.54, 2.75], ["Al", -0.03, 3.15, -0.04], ["Al", -0.04, -1.54, 2.75]], "+1": [["N", 0.54, 1.53, 0.95], ["N", 0.54, -1.53, 0.95], ["N", -1.89, 0.0, 0.02], ["N", 0.55, 0.0, -1.83], ["N", 3.06, 0.0, 0.02], ["Al", 2.49, 0.0, -1.79], ["Al", 2.49, 1.54, 0.93], ["Al", 2.49, -1.54, 0.93], ["Al", -2.53, 0.0, -1.81], ["Al", -0.05, -3.12, 0.0], ["Al", -0.05, -1.58, -2.7], ["Al", -2.52, -1.58, 0.94], ["Al", -0.05, 3.13, 0.0], ["Al", -2.52, 1.58, 0.94], ["Al", -0.05, 1.58, -2.7], ["Al", -0.05, 1.55, 2.76]], "0": [["N", -1.92, 0.0, 0.01], ["N", 0.59, -1.63, 0.95], ["N", 0.62, 0.01, -1.89], ["N", 0.6, 1.65, 0.95], ["Al", 2.49, -1.55, 0.91], ["N", 3.08, 0.01, 0.01], ["Al", 2.49, 1.57, 0.91], ["Al", -2.49, -1.57, 0.92], ["Al", -2.49, 1.58, 0.92], ["Al", -2.5, 0.0, -1.82], ["Al", 2.51, 0.01, -1.81], ["Al", 0.0, -1.56, -2.7], ["Al", 0.0, 1.57, -2.7], ["Al", 0.0, -3.13, 0.0], ["Al", 0.0, -1.56, 2.72], ["Al", 0.01, 3.14, 0.0]], "-1": [["N", 0.67, 1.68, 0.98], ["N", 0.67, -1.68, 0.98], ["N", 0.69, 0.0, -1.94], ["N", -2.07, 0.0, 0.01], ["Al", -2.49, -1.56, 0.91], ["Al", -2.49, 1.56, 0.91], ["Al", -2.5, 0.0, -1.79], ["Al", 2.52, 1.56, 0.92], ["Al", 2.52, -1.56, 0.92], ["Al", 0.03, -1.55, -2.7], ["Al", 0.03, 1.55, -2.69], ["Al", 2.54, 0.0, -1.8], ["Al", 0.03, 3.11, 0.02], ["Al", 0.03, -3.11, 0.02], ["Al", 0.03, -1.57, 2.71], ["Al", 0.03, 1.57, 2.71]]}}}, "notes": {"on all the methods": ["Charges from +4 to −4 were calculated, in a supercell of 64 atoms whose images lie 9.6 Å apart. There, at one mean-value k-point, away from Γ, VASP relaxed 81 defect structures with PBEsol, and then, with r²SCAN, the best at each charge that the defect held. A relaxation stops, often at its first step in the second functional, once it is predicted to gain under 4 meV more in the first or 8 meV in the second (16 after its first step), and that gain is counted. One that runs out of steps may have up to 50 meV left. The size correction (after Kumagai and Oba) uses a static permittivity of 8.0 to 9.3 by axis. Of the structures in PBEsol, 16 began from random distortions, at charges of +2, +1, 0 and −1. Where PBEsol left other forms near the best there, the lowest few were relaxed in r²SCAN too. Last, six in PBEsol began from the best structure of a nearby charge. That stage found no clearly lower state that is counted.", "Only the nearest neighbours are listed, so longer bonds may be left out.", "Every value leaves out spin–orbit coupling, which in r²SCAN hardly changes the host's gap.", "The host was relaxed with its symmetry kept. On a coarser k-mesh that both codes took, VASP's gap with the supercell's PAW files differs from our DFT code's in HSE06 by −0.008 eV (−0.2%), and in DD-RSH-CAM by −0.045 eV (−0.7%). The conduction-band bottom is set by our DFT code's gap, so depths below it from VASP's cells would change by as much against VASP's own.", "DD-RSH-CAM's share of exact exchange comes from the electronic permittivity in r²SCAN, and wasn't made self-consistent. Fitted to the screening in the random-phase approximation on r²SCAN's bands, its inverse range is 1.44 Å⁻¹.", "The search can still miss a lower structure. In 91 settled defects of a random sample, twelve further random starting structures at each charge that they held lowered the least energy at some Fermi level by over 0.1 eV in 11, in r²SCAN's first supercell. The median of those falls was 0.4 eV (17% of the gap), and the largest 1.9 eV. Counting unstable charges too, 27 of 424 states fell by over 0.1 eV. This record's values include no such further random structures.", "To scale any error here, 0.1 eV is 1.9% of this crystal's gap in HSE06. The tests and other runs of ours that the methods' notes cite mostly used earlier builds of the programs."], "on r²SCAN": ["Aligned by the mean electrostatic potential, HSE06's valence-band top lies 0.63 eV below r²SCAN's, and its conduction-band bottom 0.11 eV above r²SCAN's, whose gap is 4.48 eV with the supercell's settings. Unless it is said below, a deep level stays put while those edges move, so its depth changes by that edge's shift.", "With r²SCAN, VASP also relaxed the states that are stable or nearly so in a larger supercell, of 128 atoms whose images lie 11.8 Å apart, and corrected them likewise. That changed their energies by +0.05 eV at +2, +0.09 eV at +1, +0.02 eV at 0 and +0.01 eV at −1. The results include those changes, while the structures and the relaxation that follows a capture are the first cell's. Any other charge takes the change of the nearest one that was repeated. Counting from the valence-band top, the first cell alone gave (+2/+1) at 1.10 eV; (+1/0) at 1.82 eV; (0/−1) at 2.64 eV.", "At a charge of +2, with two unpaired electrons and 92% of the atoms' spin on one Mn, it has 4 N at 1.82 Å, where Ga had 4 N at 1.94 Å. At a charge of +1, with three unpaired electrons and 93% of the atoms' spin on one Mn, it has 4 N at 1.88 to 1.92 Å, where Ga had 4 N at 1.94 Å. At a charge of 0, with four unpaired electrons and 93% of the atoms' spin on one Mn, it has 4 N at 1.92 to 1.99 Å, where Ga had 4 N at 1.94 Å. At a charge of −1, with five unpaired electrons and 95% of the atoms' spin on one Mn, it has 4 N at 2.06 Å, where Ga had 4 N at 1.94 Å.", "These energies put the crystal 2 meV per atom above its competing phases of other formulas, which is within the functional's error, so it is taken as level with them, which narrows the chemical potentials' range or fixes them.", "At a charge of −1 the defect can capture a hole from the valence-band top, which frees 2.63 eV. The atoms then move, by 1.0 amu^½ Å in mass-weighted distance, and give 0.70 eV to phonons, so the emission peaks at 1.93 eV. Of that relaxation, 0.24 eV is the correction for the cell's size, mostly for the ions' polarisation beyond it. The motion and its forces are only those within the cell. By the forces that set off that motion, the phonons' mean energy is 75 meV, and so the Huang–Rhys factor is 9.4. That makes the band 0.54 eV wide at half its height in the cold, and 0.57 eV at 300 K. The two states' parabolas cross 1.3 eV up, which is the classical barrier to capture without light. Any error in HSE06's gap passes into these energies. Stiff modes rule the phonons' mean energy, so the Huang–Rhys factor is a lower bound. This isn't the light of a transition within Mn's own d or f shells, which wasn't calculated. In our tests of an earlier version of this method in GaN, emission peaks were 0.15 to 0.9 eV too low, or 4 to 26% of its gap.", "Where Mn has a partly filled d or f shell, its levels are less sure, since r²SCAN misplaces such a shell.", "These numbers aren't settled, and are only for information. With the Fermi level at the valence-band top, the formation energy came out at −0.20 eV at a charge of +3.", "With the Fermi level at the valence-band top, the formation energy is 0.44 eV at a charge of +4, 16.90 eV at −3 and 23.79 eV at −4. By these runs those charges are never stable, and in a larger cell the defect may not keep them.", "N₂ is taken as no richer than at 1000 K and 1 bar, and all else is at 0 K. With the Fermi level less than 0.73 eV above the valence-band top, or less than 1.16 eV below the conduction-band bottom, its energy is below zero, so it would form until it had pushed the Fermi level back.", "HSE06 often makes so wide a gap too narrow, by a few tenths of an eV or, in the widest, by over 2 eV, so levels may lie further from one edge or both than is given, and one just inside the true gap may be missed. The edges' error also passes into the formation energies of charged states, and of those with a shallow or localised carrier.", "The chemical potentials rest on energies at 0 K in r²SCAN, by our DFT code, of the elements, the host and any competing phases, each relaxed within its symmetry and searched for lower magnetic states in small cells. Those phases were picked from lists of known and predicted crystals by earlier calculations and learned potentials' estimates, so one may have been missed. Unmeasured cells that seem to be only the host with a little of the guest weren't counted."], "on HSE06": ["Our DFT code then relaxed the perfect cell and eleven of the defect's structures in HSE06, on the same lattice. The perfect cell's atoms moved by up to 0.01 Å, which gained 0.01 eV, and the defect's structures were given the same moves beforehand. The valence-band top and the gap of 5.23 eV are HSE06's by our DFT code for the crystal's own cell, whose atoms were relaxed likewise, but on a k-mesh and with its symmetry kept. That hardly changed the gap.", "At each structure's end our DFT code searched for a lower electronic state, with the net spin free. The atoms were held in that search, so it can miss a state that is lower only once they have moved. For the states that count it found none more than 0.03 eV lower.", "At a charge of +3 the defect was also relaxed from the structure and spin that it has in DD-RSH-CAM, which gave no clearly lower state that it holds tightly.", "With r²SCAN, VASP also relaxed the states that are stable or nearly so in a larger supercell, of 128 atoms whose images lie 11.8 Å apart, and corrected them likewise. That changed their energies by +0.05 eV at +2, +0.09 eV at +1, +0.02 eV at 0 and +0.01 eV at −1. HSE06 wasn't run in that cell, and its energies at those charges are given the same changes. Any other charge takes the change of the nearest one that was repeated.", "As the Fermi level rises through the gap, the defect's charge goes from +2 to +1, then 0, then −1. (+2/+1) lies 0.68 eV above the valence-band top and 4.55 eV below the conduction-band bottom. (+1/0) lies 1.24 eV above the valence-band top and 3.99 eV below the conduction-band bottom. (0/−1) lies 2.23 eV above the valence-band top and 3.00 eV below the conduction-band bottom.", "Counting from the valence-band top, the study from r²SCAN's energies, in the same gap, has (+2/+1) at 1.14 eV; (+1/0) at 1.75 eV; (0/−1) at 2.63 eV.", "At a charge of +2, with two unpaired electrons and 89% of the atoms' spin on one Mn, it has 4 N at 1.80 Å, where Ga had 4 N at 1.93 Å. At a charge of +1, with three unpaired electrons and 90% of the atoms' spin on one Mn, it has 4 N at 1.87 to 1.91 Å, where Ga had 4 N at 1.93 Å. At a charge of 0, with four unpaired electrons and 88% of the atoms' spin on one Mn, it has 4 N at 1.91 to 1.99 Å, where Ga had 4 N at 1.93 Å. At a charge of −1, with five unpaired electrons and 87% of the atoms' spin on one Mn, it has 4 N at 2.06 Å, where Ga had 4 N at 1.93 Å.", "In HSE06 some of the charge is in a band at a charge of +3, so that state is left out.", "The defect's own relaxation in HSE06 gained 0.11 eV at +4, 0.01 eV at +2, 0.01 eV at +1, 0.01 eV at 0, 0.01 eV at −1, 0.01 eV at −2, 0.11 eV at −3 and 0.02 eV at −4.", "At a charge of 0 the defect can capture an electron from the conduction-band bottom, which frees 3.00 eV. The atoms then move, by 1.0 amu^½ Å in mass-weighted distance, and give 0.82 eV to phonons, so the emission peaks at 2.17 eV. Of that relaxation, 0.25 eV is the correction for the cell's size, mostly for the ions' polarisation beyond it. The motion and its forces are only those within the cell. By the forces that set off that motion, the phonons' mean energy is 87 meV, and so the Huang–Rhys factor is 9.5. That makes the band 0.63 eV wide at half its height in the cold, and 0.65 eV at 300 K. The two states' parabolas cross 1.4 eV up, which is the classical barrier to capture without light. Any error in HSE06's gap passes into these energies. Stiff modes rule the phonons' mean energy, so the Huang–Rhys factor is a lower bound. This isn't the light of a transition within Mn's own d or f shells, which wasn't calculated. This hybrid's light, as it's calculated here, wasn't checked against measurement.", "Where Mn has a partly filled d or f shell, its levels are less sure, since its starting structures and spins come from semilocal functionals, and a hybrid too can misplace such a shell.", "HSE06 often makes so wide a gap too narrow, by a few tenths of an eV or, in the widest, by over 2 eV, so levels may lie further from one edge or both than is given, and one just inside the true gap may be missed."], "on DD-RSH-CAM": ["Our DFT code then relaxed the perfect cell and ten of the defect's structures in DD-RSH-CAM, on the same lattice. The perfect cell's atoms moved by up to 0.01 Å, which gained 0.00 eV, and the defect's structures were given the same moves beforehand. The valence-band top and the gap of 5.99 eV are DD-RSH-CAM's by our DFT code for the crystal's own cell, whose atoms were relaxed likewise, but on a k-mesh and with its symmetry kept. That hardly changed the gap. DD-RSH-CAM's share of exact exchange falls from 100% at short range to 23% at long range, which is the inverse of the crystal's electronic permittivity, and is half way between at 0.3 Å.", "At a charge of +3 the last holes include some on the host's atoms, up to 6.1 Å from the guest. Where we could compare them in other crystals, most such distant holes were hardly deeper, if at all, than one that is trapped in the perfect crystal. So that charge isn't counted. Whether a charge more positive than +2 is stable isn't known.", "At each structure's end our DFT code searched for a lower electronic state, with the net spin free. The atoms were held in that search, so it can miss a state that is lower only once they have moved. At a charge of +4 the state that counts is that search's, with opposed moments and no net spin, and lies 2.49 eV below the state with no net spin from which the search began, which is part of its gain on relaxing.", "With r²SCAN, VASP also relaxed the states that are stable or nearly so in a larger supercell, of 128 atoms whose images lie 11.8 Å apart, and corrected them likewise. That changed their energies by +0.05 eV at +2, +0.09 eV at +1, +0.02 eV at 0 and +0.01 eV at −1. DD-RSH-CAM wasn't run in that cell, and its energies at those charges are given the same changes. Any other charge takes the change of the nearest one that was repeated.", "As the Fermi level rises through the gap, the defect's charge seems to go from +3 to +2, then +1, then 0, then −1. (+3/+2) isn't settled, and came out 0.05 eV above the valence-band top and 5.94 eV below the conduction-band bottom. (+2/+1) lies 0.56 eV above the valence-band top and 5.42 eV below the conduction-band bottom. (+1/0) lies 1.22 eV above the valence-band top and 4.77 eV below the conduction-band bottom. (0/−1) lies 2.32 eV above the valence-band top and 3.67 eV below the conduction-band bottom.", "Counting from the valence-band top, the study from r²SCAN's energies, in HSE06's gap of 5.2 eV, has (+2/+1) at 1.14 eV; (+1/0) at 1.75 eV; (0/−1) at 2.63 eV. That puts (+2/+1) 4.08 eV, (+1/0) 3.48 eV and (0/−1) 2.60 eV below HSE06's conduction-band bottom.", "At a charge of +3, with one unpaired electron and 58% of the atoms' spin on one Mn, it has 4 N at 1.88 Å, where Ga had 4 N at 1.94 Å. At a charge of +2, with two unpaired electrons and 71% of the atoms' spin on one Mn, it has 4 N at 1.87 Å, where Ga had 4 N at 1.94 Å. At a charge of +1, with three unpaired electrons and 82% of the atoms' spin on one Mn, it has 4 N at 1.91 to 1.95 Å, where Ga had 4 N at 1.94 Å. At a charge of 0, with four unpaired electrons and 90% of the atoms' spin on one Mn, it has 4 N at 1.92 to 2.00 Å, where Ga had 4 N at 1.94 Å. At a charge of −1, with five unpaired electrons and 90% of the atoms' spin on one Mn, it has 4 N at 2.08 Å, where Ga had 4 N at 1.94 Å.", "The defect's own relaxation in DD-RSH-CAM gained 2.78 eV at +4, 0.57 eV at +3, 0.09 eV at +2, 0.05 eV at +1, 0.01 eV at 0, 0.02 eV at −1, 0.05 eV at −2, 0.47 eV at −3 and 0.22 eV at −4.", "At a charge of 0 the defect can capture an electron from the conduction-band bottom, which frees 3.67 eV. The atoms then move, by 1.1 amu^½ Å in mass-weighted distance, and give 0.88 eV to phonons, so the emission peaks at 2.78 eV. Of that relaxation, 0.25 eV is the correction for the cell's size, mostly for the ions' polarisation beyond it. The motion and its forces are only those within the cell. By the forces that set off that motion, the phonons' mean energy is 88 meV, and so the Huang–Rhys factor is 10. That makes the band 0.66 eV wide at half its height in the cold, and 0.68 eV at 300 K. The two states' parabolas cross 2.2 eV up, which is the classical barrier to capture without light. Any error in DD-RSH-CAM's gap passes into these energies. Stiff modes rule the phonons' mean energy, so the Huang–Rhys factor is a lower bound. This isn't the light of a transition within Mn's own d or f shells, which wasn't calculated. This hybrid's light, as it's calculated here, wasn't checked against measurement.", "Where Mn has a partly filled d or f shell, its levels are less sure, since its starting structures and spins come from semilocal functionals, and a hybrid too can misplace such a shell. That near the valence-band top, and at so high a charge, (+3/+2) may not lie in the gap at all, given the error of the correction for the cell's size.", "The search can miss holes that are trapped on separate anions, and the hybrid was given a further start for them only where its notes say so, on one choice of atoms. So a state with several holes may lie lower than any here, by some tenths of an eV or more, which would move or add levels on the valence band's side."]}, "run_times": ["HSE06 single point, with a search for lower states, in our DFT code, 2 runs (64 atoms): 99 to 290 s each on 8 vCPUs (AMD EPYC, Intel Xeon).", "HSE06 relaxation, with a search for lower states, in our DFT code, 12 runs (64 atoms): 53 to 1,066 s each on 8 vCPUs (AMD EPYC, Intel Xeon).", "HSE06 band edges of the host in our DFT code (16 atoms): 16 s on 16 vCPUs (AMD EPYC).", "HSE06 relaxation of the host's own cell in our DFT code (16 atoms): 155 s on 8 vCPUs (Intel Xeon).", "HSE06 band edges of the host in our DFT code (16 atoms): 84 s on 8 vCPUs (Intel Xeon).", "DD-RSH-CAM single point, with a search for lower states, in our DFT code, 2 runs (64 atoms): 124 to 289 s each on 8 vCPUs (AMD EPYC, Intel Xeon).", "DD-RSH-CAM relaxation, with a search for lower states, in our DFT code, 12 runs (64 atoms): 70 to 1,555 s each on 8 vCPUs (AMD EPYC, Intel Xeon).", "DD-RSH-CAM band edges of the host in our DFT code (16 atoms): 28 s on 16 vCPUs (AMD EPYC).", "DD-RSH-CAM relaxation of the host's own cell in our DFT code (16 atoms): 94 s on 8 vCPUs (AMD EPYC).", "DD-RSH-CAM band edges of the host in our DFT code (16 atoms): 79 s on 8 vCPUs (AMD EPYC).", "HSE06 single point of a reference in our DFT code, 2 runs (4 to 29 atoms): 38 to 1,140 s each on 8 vCPUs (AMD EPYC).", "r²SCAN single point, with a search for lower states, in our DFT code, 5 runs (64 atoms): 20 to 146 s each on 8 vCPUs (AMD EPYC, Intel Xeon).", "r²SCAN single point of a reference in our DFT code, 2 runs (4 to 29 atoms): 4 to 81 s each on 8 vCPUs (AMD EPYC)."]}